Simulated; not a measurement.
{"formula": "CeVO4", "space_group": "I4_1/amd", "property": "magnetic order and moments", "units": {"net spin moment": "μB per formula unit", "spin moment of Ce": "μB"}, "notes": ["An atom's calculated moment is the spin within a sphere whose radius is about 0.4 of its shortest bond. That isn't what is measured: in an ionic crystal it leaves out part of the ion's spin, a tenth in one test. So no difference from a measured moment is worked out.", "The measured volume is a single paper's, mostly at room temperature, and other papers' can differ from it by 1 or 2%.", "A ground state's magnetic order is among collinear orders.", "A ground state's net spin moment is of the spins alone.", "A ground state's spin moment of Ce is of the spin within an atomic sphere.", "A hybrid's magnetic order is among a few collinear orders from r²SCAN's search.", "The starting structure is a measured one from the Crystallography Open Database, with 12 atoms in the primitive cell.", "The ground states with a U are in r²SCAN+U (U = 1 eV on Ce and 1 eV on V) and PBE+U (U = 2.4 eV on V).", "Each ground state has the lowest of a few collinear magnetic orders, which needn't be the real crystal's.", "A method without structure_from relaxed the crystal itself. Its time sums all of its runs on this crystal, with any search of magnetic orders. A method with structure_from starts from that ground state, whose runs its time leaves out, and so does one with relaxed_again_from, which then relaxes the crystal by its own method. Runs on elements and free atoms, which many crystals share, are mostly left out too. Machines differ, so like runs' times can differ severalfold. K-points are counted before symmetry."], "notes_on_several_methods": [{"methods": ["LDA", "BLYP", "PBE", "PBEsol", "revPBE", "RPBE", "optB86b-vdW", "optB88-vdW", "PBE+D3", "rev-vdW-DF2", "revPBE+D3", "rVV10", "vdW-DF3-opt2", "MS2", "revTPSS", "r²SCAN", "r²SCAN+D3", "r²SCAN+D4", "r²SCAN+rVV10", "SCAN"], "note": "The ground state's runs didn't search the filling of the open d or f shell, so a state of lower energy, perhaps with a gap, may have been missed."}], "calculated": {"the local density approximation": [{"method": "LDA", "program": "our DFT code", "values": {"magnetic order": "ferromagnetic", "net spin moment": 1.0, "spin moment of Ce": 0.65}, "volume_above_measured_percent": -7.2, "vCPU_hours": 5.0, "longest_run": "Our DFT code, LDA relaxation (24 atoms, 288 k-points, spin-polarised, 5 steps): 3.4 min on 16 vCPUs (AMD EPYC)"}], "GGAs": [{"method": "BLYP", "program": "our DFT code", "values": {"magnetic order": "ferromagnetic", "net spin moment": 1.0, "spin moment of Ce": 0.81}, "volume_above_measured_percent": 3.9, "vCPU_hours": 24, "longest_run": "Our DFT code, BLYP single point (24 atoms, 256 k-points, spin-polarised): 27 min on 16 vCPUs (AMD EPYC)"}, {"method": "PBE", "program": "our DFT code", "values": {"magnetic order": "ferromagnetic", "net spin moment": 1.0, "spin moment of Ce": 0.74}, "volume_above_measured_percent": -0.4, "vCPU_hours": 2.7, "longest_run": "Our DFT code, PBE single point (24 atoms, 256 k-points, spin-polarised): 1.8 min on 16 vCPUs (AMD EPYC)"}, {"method": "PBEsol", "program": "our DFT code", "values": {"magnetic order": "ferromagnetic", "net spin moment": 1.0, "spin moment of Ce": 0.68}, "volume_above_measured_percent": -4.5, "vCPU_hours": 3.7, "longest_run": "Our DFT code, PBEsol relaxation (24 atoms, 256 k-points, spin-polarised, 5 steps): 6.3 min on 16 vCPUs (Intel Xeon)"}, {"method": "revPBE", "program": "our DFT code", "values": {"magnetic order": "ferromagnetic", "net spin moment": 1.0, "spin moment of Ce": 0.8}, "volume_above_measured_percent": 2.6, "vCPU_hours": 2.3, "longest_run": "Our DFT code, revPBE single point (24 atoms, 64 k-points, spin-polarised, light settings): 1.7 min on 16 vCPUs (AMD EPYC)"}, {"method": "RPBE", "program": "our DFT code", "values": {"magnetic order": "ferromagnetic", "net spin moment": 1.0, "spin moment of Ce": 0.82}, "volume_above_measured_percent": 3.7, "vCPU_hours": 2.3, "longest_run": "Our DFT code, RPBE single point (12 atoms, 8×8×8 k-mesh, spin-polarised): 1.7 min on 4 vCPUs (AMD EPYC)"}], "GGAs with dispersion forces": [{"method": "BEEF-vdW", "program": "VASP 6.6.1", "qualified_as": {"magnetic order": "undecided", "net spin moment": "in its own antiferromagnetic order"}, "caution": "Some of these results are doubtful; see the notes after them.", "values": {"magnetic order": "antiferromagnetic", "net spin moment": 0.0, "spin moment of Ce": 0.92}, "volume_above_measured_percent": 3.5, "notes_on_the_results": {"notes": ["In our runs on such 4f spins, the parallel order and the best opposed one mostly lie within a few meV, so a difference this large probably comes from another filling of the 4f orbitals. It isn't counted as a coupling of the spins, and the order is in doubt."]}}, {"method": "optB86b-vdW", "program": "VASP 6.6.1", "values": {"magnetic order": "ferromagnetic", "net spin moment": 1.0, "spin moment of Ce": 0.72}, "volume_above_measured_percent": -2.5}, {"method": "optB88-vdW", "program": "VASP 6.6.1", "values": {"magnetic order": "ferromagnetic", "net spin moment": 1.0, "spin moment of Ce": 0.75}, "volume_above_measured_percent": -1.2}, {"method": "PBE+D3", "program": "our DFT code", "values": {"magnetic order": "ferromagnetic", "net spin moment": 1.0, "spin moment of Ce": 0.71}, "volume_above_measured_percent": -2.5, "vCPU_hours": 3.8, "longest_run": "Our DFT code, PBE+D3 relaxation (24 atoms, 108 k-points, spin-polarised, 5 steps): 2.8 min on 16 vCPUs (Intel Xeon)"}, {"method": "rev-vdW-DF2", "program": "VASP 6.6.1", "values": {"magnetic order": "ferromagnetic", "net spin moment": 1.0, "spin moment of Ce": 0.72}, "volume_above_measured_percent": -2.2}, {"method": "revPBE+D3", "program": "our DFT code", "values": {"magnetic order": "ferromagnetic", "net spin moment": 1.0, "spin moment of Ce": 0.72}, "volume_above_measured_percent": -2.2, "vCPU_hours": 3.0, "longest_run": "Our DFT code, revPBE+D3 relaxation (24 atoms, 108 k-points, spin-polarised, 5 steps): 3.5 min on 16 vCPUs (Intel Xeon)"}, {"method": "rVV10", "program": "VASP 6.6.1", "values": {"magnetic order": "ferromagnetic", "net spin moment": 1.0, "spin moment of Ce": 0.74}, "volume_above_measured_percent": 0.6}, {"method": "vdW-DF3-opt2", "program": "VASP 6.6.1", "values": {"magnetic order": "ferromagnetic", "net spin moment": 1.0, "spin moment of Ce": 0.72}, "volume_above_measured_percent": -2.7}], "meta-GGAs": [{"method": "MS2", "program": "VASP 6.6.1", "qualified_as": {"magnetic order": "undecided"}, "notes": ["In our tests on magnetic metals, MS2's runs in VASP on one structure settled in states up to 0.17 eV per atom apart."], "values": {"magnetic order": "ferromagnetic", "net spin moment": 1.0, "spin moment of Ce": 0.88}, "volume_above_measured_percent": -0.9}, {"method": "revTPSS", "program": "VASP 6.6.1", "values": {"magnetic order": "ferromagnetic", "net spin moment": 1.0, "spin moment of Ce": 0.75}, "volume_above_measured_percent": -1.2}, {"method": "r²SCAN", "program": "our DFT code", "qualified_as": {"magnetic order": "undecided"}, "caution": "Some of these results are doubtful; see the notes after them.", "values": {"magnetic order": "ferromagnetic", "net spin moment": 1.0, "spin moment of Ce": 0.86}, "volume_above_measured_percent": -0.2, "vCPU_hours": 11, "longest_run": "Our DFT code, r²SCAN relaxation (24 atoms, 108 k-points, spin-polarised, 6 steps): 7.4 min on 16 vCPUs (Intel Xeon)", "notes_on_the_results": {"notes": ["In our runs on such 4f spins, the parallel order and the best opposed one mostly lie within a few meV, so a difference this large probably comes from another filling of the 4f orbitals. It isn't counted as a coupling of the spins, and the order is in doubt."]}}, {"method": "r²SCAN+D3", "program": "our DFT code", "qualified_as": {"magnetic order": "undecided"}, "values": {"magnetic order": "ferromagnetic", "net spin moment": 1.0, "spin moment of Ce": 0.85}, "volume_above_measured_percent": -1.1, "vCPU_hours": 37, "longest_run": "Our DFT code, r²SCAN+D3 single point (24 atoms, 256 k-points, spin-polarised): 35 min on 16 vCPUs (Intel Xeon)"}, {"method": "r²SCAN+D4", "program": "our DFT code", "qualified_as": {"net spin moment": "in its own antiferromagnetic order"}, "values": {"magnetic order": "antiferromagnetic", "net spin moment": 0.0, "spin moment of Ce": 0.88}, "volume_above_measured_percent": -0.8, "vCPU_hours": 16, "longest_run": "Our DFT code, r²SCAN+D4 single point with band energies (24 atoms, 256 k-points, bands at 207 k-points, spin-polarised): 11 min on 32 vCPUs (Intel Xeon)"}, {"method": "r²SCAN+rVV10", "program": "our DFT code", "qualified_as": {"magnetic order": "undecided"}, "values": {"magnetic order": "ferromagnetic", "net spin moment": 1.0, "spin moment of Ce": 0.84}, "volume_above_measured_percent": -1.4, "vCPU_hours": 16, "longest_run": "Our DFT code, r²SCAN+rVV10 relaxation (24 atoms, 108 k-points, spin-polarised, 6 steps): 8.2 min on 32 vCPUs (Intel Xeon)"}, {"method": "SCAN", "program": "VASP 6.6.1", "values": {"magnetic order": "ferromagnetic", "net spin moment": 1.0, "spin moment of Ce": 0.82}, "volume_above_measured_percent": -1.4}], "functionals with a Hubbard U": [{"method": "PBE+U", "program": "our DFT code", "values": {"magnetic order": "ferromagnetic", "net spin moment": 1.0, "spin moment of Ce": 0.72}, "volume_above_measured_percent": -0.5, "vCPU_hours": 11, "longest_run": "Our DFT code, PBE+U relaxation (24 atoms, 256 k-points, spin-polarised, 13 steps): 20 min on 16 vCPUs (Intel Xeon)"}, {"method": "r²SCAN+U", "program": "our DFT code", "qualified_as": {"magnetic order": "undecided", "net spin moment": "in its own antiferromagnetic order"}, "values": {"magnetic order": "antiferromagnetic", "net spin moment": 0.0, "spin moment of Ce": 0.91}, "volume_above_measured_percent": 0.7, "vCPU_hours": 1.1, "longest_run": "Our DFT code, r²SCAN+U search for the lowest filling of the orbitals (12 atoms, 3×3×3 k-mesh, spin-polarised, light settings): 95 s on 4 vCPUs (AMD EPYC)"}], "hybrid functionals": [{"method": "B3LYP", "program": "our DFT code", "qualified_as": {"net spin moment": "in its own antiferromagnetic order"}, "values": {"magnetic order": "antiferromagnetic", "net spin moment": 0.0, "spin moment of Ce": 0.95}, "volume_above_measured_percent": 3.1, "vCPU_hours": 80, "longest_run": "Our DFT code, B3LYP relaxation (24 atoms, 32 k-points, spin-polarised, 6 steps): 51 min on 16 vCPUs (AMD EPYC)"}, {"method": "HSE06", "program": "our DFT code", "qualified_as": {"magnetic order": "undecided", "net spin moment": "in its own antiferromagnetic order"}, "values": {"magnetic order": "antiferromagnetic", "net spin moment": 0.0, "spin moment of Ce": 0.95}, "volume_above_measured_percent": 0.3, "vCPU_hours": 50, "longest_run": "Our DFT code, HSE06 relaxation (24 atoms, 32 k-points, spin-polarised, 7 steps): 19 min on 16 vCPUs (AMD EPYC)"}, {"method": "HSE06+D3", "program": "our DFT code", "qualified_as": {"net spin moment": "in its own antiferromagnetic order"}, "values": {"magnetic order": "antiferromagnetic", "net spin moment": 0.0, "spin moment of Ce": 0.94}, "volume_above_measured_percent": -2.0, "vCPU_hours": 39, "longest_run": "Our DFT code, HSE06+D3 relaxation (24 atoms, 32 k-points, spin-polarised, 5 steps): 26 min on 16 vCPUs (Intel Xeon)"}, {"method": "HSEsol", "program": "our DFT code", "qualified_as": {"net spin moment": "in its own antiferromagnetic order"}, "values": {"magnetic order": "antiferromagnetic", "net spin moment": 0.0, "spin moment of Ce": 0.94}, "volume_above_measured_percent": -2.2, "vCPU_hours": 42, "longest_run": "Our DFT code, HSEsol relaxation (24 atoms, 32 k-points, spin-polarised, 6 steps): 23 min on 16 vCPUs (AMD EPYC)"}, {"method": "PBE0", "program": "our DFT code", "qualified_as": {"net spin moment": "in its own antiferromagnetic order"}, "values": {"magnetic order": "antiferromagnetic", "net spin moment": 0.0, "spin moment of Ce": 0.95}, "volume_above_measured_percent": 0.3, "vCPU_hours": 60, "longest_run": "Our DFT code, PBE0 relaxation (24 atoms, 32 k-points, spin-polarised, 5 steps): 30 min on 16 vCPUs (AMD EPYC)"}, {"method": "r²SCAN0", "program": "our DFT code", "qualified_as": {"net spin moment": "in its own antiferromagnetic order"}, "values": {"magnetic order": "antiferromagnetic", "net spin moment": 0.0, "spin moment of Ce": 0.95}, "volume_above_measured_percent": -0.6, "vCPU_hours": 69, "longest_run": "Our DFT code, r²SCAN0 relaxation (24 atoms, 32 k-points, spin-polarised, 6 steps): 34 min on 16 vCPUs (AMD EPYC)"}, {"method": "r²SCANh", "program": "our DFT code", "qualified_as": {"net spin moment": "in its own antiferromagnetic order"}, "values": {"magnetic order": "antiferromagnetic", "net spin moment": 0.0, "spin moment of Ce": 0.94}, "volume_above_measured_percent": 0.0, "vCPU_hours": 68, "longest_run": "Our DFT code, r²SCAN single point with band energies (24 atoms, 256 k-points, bands at 208 k-points, spin-polarised): 40 min on 16 vCPUs (AMD EPYC)"}]}, "without_a_value": [{"methods": ["AM05 in VASP", "vdW-DF2 in VASP", "vdW-DF-cx in VASP", "r²SCAN in VASP"], "why": "It gave no result. The electrons settled in another state when the bands were calculated."}, {"methods": ["LAK in VASP"], "why": "It gave no result. It was stopped before it finished."}, {"methods": ["OFR2 in VASP"], "why": "Our set-up doesn't run it."}]}